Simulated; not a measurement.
{"formula": "Cu3TaTeSe2S", "space_group": "Cm", "property": "band gap under pressure", "method": {"name": "r²SCAN, from cells of slightly less and more volume with the shape and atoms relaxed, at 0 K", "program": "dft", "known_error": "In our tests of r²SCAN on nine mostly stiff crystals without moments, the gap's dE/d ln V was on average 1.0 eV from the measured one and its dE/dP 7 meV per GPa, though a soft crystal's error per GPa can be many times that."}, "notes": ["The slopes leave out spin–orbit coupling, which can change them.", "The remaining notes are on the crystal's structure and ground state.", "r²SCAN puts Cu's and Ag's filled d levels too high, so such a compound's gap is typically 0.6 to 1.1 eV too narrow, and can close."], "caution": "Some of these results are doubtful; see the notes after them.", "structure": {"cell": {"a": 8.033, "b": 8.074, "c": 5.712, "beta": 92.48}, "sites": [["Cu", "2a", 0, 0, 0], ["Cu", "4b", 0.2443, 0.2432, 0.4933], ["Ta", "2a", 0.992, 0, 0.4983], ["Te", "2a", 0.7204, 0, 0.2189], ["Se", "4b", 0.4995, 0.2533, 0.7441], ["S", "2a", 0.2235, 0, 0.2729]], "relaxed_in": "r²SCAN", "starting_structure": "a calculated one from the Materials Project"}, "values": {"gap_slope_with_pressure_meV_per_GPa": -25.4, "gap_slope_with_log_volume_eV": 0.99, "least_direct_gap_slope_with_log_volume_eV": 1.19, "hydrostatic_bulk_modulus_GPa": 38.8}, "ground_state": {"method": "r²SCAN", "program": "dft", "energy_above_hull_meV_per_atom": 0, "band_gap_eV": 1.6, "band_gap_with_spin_orbit_eV": 1.54, "magnetic_order": "none"}, "notes_on_the_results": {"notes": ["With 2% less and more volume (steps of 0.02 in ln V), and the shape and atoms relaxed, the pressure changes by +0.81 and −0.74 GPa, which is a bulk modulus of 38.8 GPa. Each 1% of volume changes a by 0.36%, b by 0.32% and c by 0.33%, and the angles too.", "The r²SCAN gap changes by −21 meV when squeezed and by +18 meV when stretched, so dE/d ln V is 0.99 eV and dE/dP is −25.4 meV per GPa.", "The least direct gap changes by −25 meV when squeezed and by +22 meV when stretched, so its dE/d ln V is 1.19 eV and its dE/dP is −30.8 meV per GPa.", "A slope of under 1 eV in the volume is within the method's error, so even its sign is unsure."]}, "run_times": {"this_property": ["r²SCAN relaxation in a fixed cell, 7 runs (8 atoms, 240 k-points): from 17 s (1 step) to 34 s (5 steps) on 16 vCPUs (AMD EPYC), summing to 2.9 min.", "r²SCAN single point with band energies, 3 runs (8 atoms, 48 k-points): from 22 s to 23 s (both of those: bands at 53 k-points) on 4 vCPUs (AMD EPYC), summing to 68 s.", "Together these used 51 vCPU-minutes."]}}